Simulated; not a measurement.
{"formula": "Sr3SbO6", "space_group": "R-3", "property": "magnetic ordering temperature, exchange couplings and magnons", "method": {"name": "r²SCAN linear response, with a classical Monte Carlo", "program": "The DFT code and UppASD 6.0.2"}, "notes": ["These values belong to the calculated collinear order, which may well not be the real one, and another order would have others.", "The spins are turned slightly, with all the electrons free to relax, and the energy is mapped on E = −Σ J e·e over pairs of unit vectors, so a positive J favours parallel spins.", "The Curie–Weiss temperature is much rougher than an ordering temperature, and can have the wrong sign where couplings compete.", "A coupling's neighbours are the number of such pairs that an atom of its first site has, on average.", "The values leave out spin–orbit coupling.", "The remaining notes are on the crystal's structure and ground state.", "r²SCAN can give a metal moments that are too large, or that the real one lacks, and can choose the wrong order."], "caution": "Some of these results are doubtful; see the notes after them.", "values": {"curie_temperature_K": 76, "mean_field_temperature_K": 130, "curie_weiss_temperature_K": 130, "model_keeps_the_order": true, "magnon_bandwidth_meV": 586, "spin_wave_stiffness_meV_Å2": 449, "exchange_stiffness_pJ_per_m": 1.2, "mean_spins_with_what_they_induce_μB": {"O": 0.17}, "chief_couplings": [{"pair": "O–O", "distance_Å": 2.79, "neighbours": 2, "J_meV": 4.9}, {"pair": "O–O", "distance_Å": 2.82, "neighbours": 2, "J_meV": 3.4}, {"pair": "O–O", "distance_Å": 3.24, "neighbours": 2, "J_meV": 0.38}, {"pair": "O–O", "distance_Å": 3.35, "neighbours": 1, "J_meV": 0.17}, {"pair": "O–O", "distance_Å": 3.65, "neighbours": 2, "J_meV": 0.26}, {"pair": "O–O", "distance_Å": 3.77, "neighbours": 1, "J_meV": 0.25}, {"pair": "O–O", "distance_Å": 3.97, "neighbours": 1, "J_meV": 10.5}, {"pair": "O–O", "distance_Å": 4.31, "neighbours": 2, "J_meV": 0.7}, {"pair": "O–O", "distance_Å": 4.78, "neighbours": 2, "J_meV": 0.6}, {"pair": "O–O", "distance_Å": 4.87, "neighbours": 1, "J_meV": 1.5}, {"pair": "O–O", "distance_Å": 4.87, "neighbours": 2, "J_meV": 0.1}, {"pair": "O–O", "distance_Å": 5.03, "neighbours": 1, "J_meV": 0.5}]}, "structure": {"cell": {"a": 6.107, "c": 14.36}, "sites": [["Sr", "3a", 0, 0, 0], ["Sr", "6c", 0, 0, 0.2654], ["Sb", "3b", 0, 0, 0.5], ["O", "18f", 0.0474, 0.284, 0.5808]], "relaxed_in": "r²SCAN", "starting_structure": "a calculated one from the Alexandria database"}, "ground_state": {"method": "r²SCAN", "program": "dft", "energy_above_hull_meV_per_atom": 82, "magnetic_order": "ferromagnetic", "kind_of_order_is_decided_in_this_method": false}, "notes_on_the_results": {"notes": ["No d or f shell in it has a moment of over 0.25 μB, so the model takes the atoms with the largest moments for its spins. Such moments needn't act as rigid spins, so its temperatures may be far off.", "An oxide or a halide without a gap is often a false metal, whose couplings can be far from the real crystal's.", "In this calculation it is a metal.", "All of one atom's couplings add up to: O +33.5 meV. The model fades them out between 12 and 24 Å, and each sum is of the faded ones, though the chief couplings are given whole.", "In the model this order is stable against every small turn, so no spiral, canting or other order lies lower.", "Moments this small change their size as they turn, which the model leaves out, so the temperatures may be wrong by a factor of two or more.", "The magnons are from linear spin-wave theory without anisotropy. The higher magnons would be broadened by the electrons' spin flips. The model holds these small moments at a fixed size, so its magnons may be far off.", "The response is on a k-mesh of 640 points, with a smearing of 0.1 eV.", "A metal's distant couplings converge slowly. In our test on 142 metals of up to 16 atoms, by the force theorem, a k-mesh 1.5 times as fine, with the couplings faded out by 36 Å, changed the mean-field temperature by a median 1%. It changed those stiffnesses and magnon speeds that we would give as values by a median 3%, and one in ten by over 14%, and it reversed the order's stability against small turns in 9 of the metals.", "The remaining notes are on the crystal's structure and ground state.", "The magnetic order is undecided, since a rougher run with opposed spins, which are slight within the atomic spheres, ended near or below parallel spins and wasn't followed up.", "The crystal's carriers and moments are those of holes in its anions' p bands. A functional without exact exchange spreads such holes too far, and so can a hybrid on the same symmetric structure. A real crystal would probably trap them, on single anions or in bonds between two, and not be a magnetic metal."]}, "run_times": {"this_property": ["r²SCAN single point (10 atoms, 98 k-points, spin-polarised, light settings): 10 s on 4 vCPUs (Intel Xeon).", "r²SCAN single point with exchange couplings (10 atoms, 640 k-points, spin-polarised): 6.4 min on 8 vCPUs (Intel Xeon).", "UppASD, classical Heisenberg Monte Carlo temperature scan with the model's ground state and spin waves (6 spins and 6,714 couplings per cell, supercells of some thousands of spins): 6.9 min on 2 vCPUs (AMD EPYC).", "Together these used 66 vCPU-minutes."]}}